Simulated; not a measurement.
{"formula": "Zr2Cr4Ni3C3", "space_group": "C2/c", "property": "altermagnetism and spin splitting", "method": {"name": "r²SCAN", "program": "dft", "known_error": "Its classing of a given order agreed with a second analysis for all 137 antiferromagnets in our tests, so it is as sure as the calculated order and structure."}, "notes": ["The remaining notes are on the crystal's structure and ground state.", "r²SCAN puts the magnetic metals Cr, Fe and Co too low in energy beside many of their compounds, so one that has been made can seem unstable, most of all where that element is among its competing phases.", "r²SCAN can give a metal moments that are too large, or that the real one lacks, and can choose the wrong order."], "structure": {"cell": {"a": 8.859, "b": 5.112, "c": 12.75, "beta": 103.75}, "sites": [["Zr", "8f", 0.04, 0.0817, 0.88], ["Cr", "8f", 0.111, 0.4081, 0.0819], ["Cr", "8f", 0.2263, 0.4208, 0.4185], ["Ni", "4e", 0, 0.4222, 0.25], ["Ni", "8f", 0.248, 0.1638, 0.2509], ["C", "4c", 0.25, 0.25, 0], ["C", "8f", 0.0862, 0.2579, 0.4999]], "relaxed_in": "r²SCAN", "starting_structure": "a calculated one from the Open Quantum Materials Database"}, "values": {"is_altermagnet": false, "largest_spin_moment_within_a_sphere_μB": 1.47, "best_other_order_less_best_altermagnet_meV_per_magnetic_atom": -28}, "ground_state": {"method": "r²SCAN", "program": "dft", "energy_above_hull_meV_per_atom": 65, "magnetic_order": "antiferromagnetic"}, "notes_on_the_results": {"notes": ["In the calculated order, spins are parallel out to 2.57 Å, and opposed in all of the Cr2–Cr2 pairs at 2.67 Å and in all of the Cr1–Cr1 pairs at 2.68 Å. An element's sites are numbered as they come in the structure. The real crystal's pattern can be another.", "It isn't an altermagnet, since an inversion takes one spin's atoms to the other's, which makes the two spins' bands the same at every k-point. Of the orders that were searched, the best altermagnet lies 28 meV per Cr or Ni atom higher. That compares the best order of each sort on the structure and k-points of the search's rougher runs, and so leaves out what each gains by relaxing."]}}